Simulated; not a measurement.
{"fragment": "N", "formula": "N", "covered_by": "F*, 14 in the cell, or 13.9 a nm²", "face": "Rh(111)", "about": "Part of a network of reactions for the thermal atomic layer deposition of Rh on itself. The slab was cut from the crystal at rev-vdW-DF2's lattice (a = 3.811 Å), and is 6.6 Å thick, with its lowest 50% of atoms held. In rev-vdW-DF2's tests of this slab with Cl, CO and an adatom, a finer k-mesh than the energies' moved an energy of adsorption by up to 0.01 eV (0.6%), a wider cell (where the site was the same) by 0.04 eV (2.1%), and more held layers by 0.06 eV (3.0%), where the percentages are of those energies' mean size. The clean slab has no moment in rev-vdW-DF2, but r²SCAN+rVV10 has a magnetic state that is 3 meV an atom lower, which isn't used.", "method": "Plane-wave PAW DFT in our DFT code. rev-vdW-DF2 made the structures and vibrations, from starts that learned potentials proposed, and r²SCAN+rVV10, optB88-vdW and RPBE are single points on those structures. optB88-vdW is close kin to rev-vdW-DF2, so their agreement shows little. RPBE has no dispersion, so it binds large fragments too weakly, to the slab and to each other. A star marks what is adsorbed. Energies are electronic, with no zero-point energy unless they say so. PET-MAD ran with D3 dispersion. The slab is Rh64, with its lowest 32 atoms held, in a cell of 1.01 nm² by 22.5 Å, with a dipole correction. Its k-mesh is 2×2 shifted for structures and 3×3 shifted for energies, which are extrapolated from a Gaussian smearing of 0.2 eV. Each energy had a search for lower electronic states. rev-vdW-DF2's also tested for a magnet, and the other methods have spin only where it found one. In a bond or a structure the slab's atoms are marked (s) and the layer's (l), and z is from the slab's highest atom under the layer alone. Atoms count as bonded within 1.22 times the sum of their covalent radii plus 0.1 Å, and hollows of different stacking aren't told apart. Wavenumbers are with the slab held still, so by the reduced mass the stretch of a bond to one of its atoms is too low, by up to about half where that atom is much the lighter. The layer is held still too, so the stretch of a heavy atom's bond to one of its light atoms can be several times too low. The layer's copies are spectators, and whatever the equation names is added to them. Every structure has that same count, which stay whole on the slab but are arranged anew, and its energy is taken against the layer alone, as its own search arranged it, which needn't be the lowest way. What is added can squeeze the spectators into the rest of a small cell, which can cost more than on a wide face at this coverage. Only a metal atom that is added, bare or in a complex, may bond to spectators, and not if one of its ligands is their like. Any other bond to one counts as another species, and so as another step. Whether such a layer would form, or last at a process's temperature, isn't tested here.", "the_layer_alone_in_rev-vdW-DF2": {"copies_by_their_bonds": {"F to 1 Rh": 5, "F to 2 Rh": 5, "F to 3 Rh": 4}}, "known_errors": ["Against 9 binding energies of H, O and small molecules on Ru, Rh and Ir, derived from measurements, the mean absolute error was 0.33 eV (29% of the mean size) in rev-vdW-DF2, 0.49 (43%) in r²SCAN+rVV10, 0.33 (29%) in optB88-vdW and 0.29 (25%) in RPBE. In rev-vdW-DF2, all of them were too strong. RPBE's error is mostly that of NH₃ and two alkanes, which it binds too weakly or not at all. In rev-vdW-DF2, 7 differences between them of over 0.2 eV (0.61 on average) were 25% off, and 100% had the right sign. So rev-vdW-DF2 missed our pass mark (0.2 eV and 25%, with differences under 50% off and 85% right in sign). Trends between faces are barely tested. No measured case had a halogen, a precursor or a large ligand, or was on Mo or a compound.", "That check is of clean faces. Among spectators only two values were checked, water's binding among O on Ru and CO's barrier to burning among O on Rh (with 0.44 of a layer, against the measured 0.5), and the mean absolute error was 0.18 eV (20% of the mean size) in rev-vdW-DF2, 0.33 (37%) in r²SCAN+rVV10, 0.18 (21%) in optB88-vdW and 0.27 (30%) in RPBE. These are too few for a pass.", "A lower arrangement may exist. A fragment that is no step's reactant has seldom had such a start.", "Of 161 random states and tops on covered faces, a search twice as long from another seed found one lower by over 0.1 eV for 29 (18%), by 1.12 eV at most, and only a higher one for 25. It found one for 1 of the 2 that had none.", "In 14 random cases with no spin in the narrower cells, VASP's r²SCAN+rVV10 gave the saddles' heights over their two ends within 0.008 eV of this program's on average (1.0% of their mean size), and 0.04 eV at worst."], "search": "The learned potential PET-MAD relaxed 56 starts, and then 32 changes to the lowest. Some were set aside, as it bonded to a spectator (4 starts). Another learned potential relaxed the lowest again. DFT relaxed 3 of the proposed structures.", "reaction": "NH3(g) → N* + 1.5 H2(g)", "its_energy_eV": {"covered": {"rev-vdW-DF2": 2.1, "r²SCAN+rVV10": 2.01, "optB88-vdW": 2.12, "RPBE": 2.85, "range": "0.84 eV, 37% of their mean size (0.11 eV without RPBE)", "signs": "agree"}, "clean": {"rev-vdW-DF2": 0.35, "r²SCAN+rVV10": 0.34, "optB88-vdW": 0.36, "RPBE": 0.77}}, "rise_from_the_clean_face_eV": {"rev-vdW-DF2": 1.74, "r²SCAN+rVV10": 1.66, "optB88-vdW": 1.76, "RPBE": 2.08, "range": "0.42 eV, 23% of their mean size (0.10 eV without RPBE)", "signs": "agree"}, "in_rev-vdW-DF2": {"bonded": "N to 3 Rh", "bonded_on_the_clean_face": "N to 3 Rh", "bonds_to_the_slab_Å": {"N1–Rh(s)": [1.89, 1.89, 1.89]}, "bader_charge_e": -0.52, "work_function_eV": {"the_layer_alone": 8.38, "with_it": 8.24}, "wavenumbers_cm-1": "489 505 557", "to_the_nearest_spectators_Å": ["N1–F(l) 2.95", "N1–F(l) 2.95", "N1–F(l) 3.03"], "structure_Å": "N1 0.00 0.00 0.99; Rh(s) -1.37 -0.80 -0.04; Rh(s) 1.36 -0.79 -0.05; Rh(s) 0.01 1.59 -0.04; F(l) -2.23 -1.85 1.55; F(l) 0.49 2.86 1.55; F(l) 2.54 1.46 1.76"}, "run_times": ["a search for a fragment's layers with the learned potential PET-MAD (88 atoms): 1,709 s on 16 vCPUs (AMD EPYC).", "anneals by molecular dynamics, and relaxations with a learned potential, and not DFT (78 atoms): 141 s on one shared H100.", "relaxations with a learned potential, and not DFT, 2 runs (78 to 79 atoms): 2 s each on one shared H100.", "rev-vdW-DF2 relaxation of a slab in our DFT code, 7 runs (78 to 79 atoms): 50 to 188 s each on 16 vCPUs (AMD EPYC, Intel Xeon).", "rev-vdW-DF2 single point on a slab in our DFT code, with a search for lower electronic states, 3 runs (78 to 79 atoms): 27 to 669 s each on 16 vCPUs (AMD EPYC, Intel Xeon).", "a search for a fragment's poses with the learned potential PET-MAD (65 atoms): 45 s on 16 vCPUs (AMD EPYC).", "a search for a fragment's poses among spectators with the learned potential PET-MAD (79 atoms): 165 s on 16 vCPUs (AMD EPYC).", "r²SCAN+rVV10 single point on a slab in our DFT code, with a search for lower electronic states, 2 runs (78 to 79 atoms): 136 to 171 s each on 16 vCPUs (AMD EPYC).", "optB88-vdW single point on a slab in our DFT code, with a search for lower electronic states, 2 runs (78 to 79 atoms): 52 to 72 s each on 16 vCPUs (AMD EPYC, Intel Xeon).", "RPBE single point on a slab in our DFT code, with a search for lower electronic states, 2 runs (78 to 79 atoms): 30 to 106 s each on 16 vCPUs (AMD EPYC, Intel Xeon).", "rev-vdW-DF2 force constants of an adsorbate by finite differences in our DFT code (79 atoms): 142 s on 16 vCPUs (Intel Xeon)."]}